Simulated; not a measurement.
{"film": "amorphous Ga–Zn oxide (Ga:Zn = 1:2)", "defect": "a proton", "series": "Protons in whole cells of amorphous In–Ga–Zn oxides, from film to film", "method": "Plane-wave PAW DFT in our DFT code, at the one k-point (¼, ¼, ¼) and at the film's own fixed lattice. r²SCAN found the structures, with the middle of a smooth cutoff at 330 eV in the searches and then at 540 eV. HSE06, DD-PBE0 and HISS are single points at those structures, at 510 eV. DD-PBE0 has 1/ε∞ = 0.302 of exact exchange, by the film's calculated ε∞, and HISS is a double range-separated hybrid. An even number of electrons was relaxed without spin, and then tested for a lower magnetic state in r²SCAN, but not in the hybrids. \"HSE06, relaxed\" has each structure converged again in HSE06. The search alone was at the k-point (½, ½, ½). A site is named by the metals about its O in the perfect film. The proton was relaxed from three starts on every O, and from more on the lower ones, with no anneal of the film. The hydride was relaxed in holes throughout the cell, and again about the lowest. A minimum or a hop wasn't kept if its atoms that move over 0.5 Å are 20 or more, and form a chain across the cell, and so join their own images. A glass can relax for good when it's disturbed. So at low or limiting minima the defect was undone and the film relaxed, and any gain of over 0.05 eV was added back there, and at each minimum that is nearer to that film than to the first. That test can miss a gain, so a low site may still owe some of its depth to one. It can also find a gain that a form hadn't taken, which puts that form too high. At −1, H was also searched throughout the cell as a hydroxyl beside two electrons that metals trap, mostly by drawing two metals together as the O between them made way. That search was at (¼, ¼, ¼), and passed over any form whose undoing left the glass itself lower. Each such form has its own correction for images. It had no hops, so how fast it arises is unknown. Hops between those minima were then tried in rounds, the likeliest to carry the flow first, by nudged elastic bands or from guessed saddles, and each saddle was converged and relaxed down both sides. It gets the lesser of their gains, and lies no lower than either. A converged elastic band also joins its own ends, at its top, and a low one that failed to was run longer, with twice the images. A band can step over a narrow saddle or a gain, or pass through a minimum or a hop that spans the cell, and so may join its ends too low. The search paired only minima whose O lie within 3.5 Å in the perfect film, and tried at most two hops between two O. But the film can shift two O together, so a last stage also allowed pairs whose O lie further apart, and any hop that was guessed to be low. It tried those that were likely to lower the way across, in up to six rounds. The long-range barrier is the top of the lowest way that was found from a site to its own periodic image, over the cell's lowest site, without the zero-point energy. The diffusivity D is that of one defect in equilibrium on the whole periodic network, as the mean of three axes. The search aims at the lowest way in any direction, so D is often that of one channel, which repeats from cell to cell. Rates are from harmonic transition-state theory with quantum modes and no thermal expansion, times Skodje and Truhlar's tunnelling factor for a parabolic barrier. A prefactor is one saddle's rate divided by exp(−barrier/kT), so it includes the zero-point energy, which the barrier leaves out. Every method's rate has r²SCAN's prefactor, in which any other mode within 15 cm⁻¹ of zero counts as 15. The modes are the whole cell's, at the search's settings. A site's share of the time includes its vibrations' free energy, and a rate from the lowest site counts only for that site's share. Only the sites and saddles that matter most were converged at 540 eV, and have their own hybrids and modes. The rest keep the search's energies, moved as those moved on average, though a hybrid can reorder them by a few tenths of an eV. A linear fit of ours, of the hybrids' energies to interatomic distances, then picked any further minima of charge +1 that a hybrid might put under the lowest, and up to three of those were converged too. One was passed over if it lay in another relaxed film, or if its own or a neighbour's undoing showed a gain in r²SCAN, or by that fit one of over half its depth in a hybrid. No value is the fit's. It also picked saddles to converge, where their assumed heights made a hybrid's way across seem too low or too high. A step's free energy is never taken as lower than that of either end. Where unconverged minima more than halved D in that way, the weightiest were converged too. A missed hop would make D too low, and a missed deeper site too high. A real film also has rarer and deeper sites than one cell, and other defects that trap, so fewer defects should move more slowly there. A formation energy has the Fermi level at the same method's conduction edge, with the atoms at rest, counts O from ½O₂ and H from ½H₂, and has Kumagai and Oba's correction for a charge's images, as the mean over the cell's converged structures at that charge. The level is the Fermi level at which the lowest forms that were found at the two charges tie, wherever they lie in the cell. It's counted from that edge, so one in the gap is negative. D at the edge is for the Fermi level at the conduction edge, if the proton freely becomes the cell's lowest hydride or, where that was searched, its lowest hydroxyl beside two trapped electrons, which are assumed not to move. It counts H's own three modes in each. A hydride can in fact hop, which may raise it by several decades where the (+1/−1) level is in the gap, while a lower form at −1 would lower it. In, Ga and Zn count as bonded to O within 2.65, 2.35 and 2.5 Å, and to H within 2.45, 2.2 and 2.25. A bond to O is broken or made if it passes that by 0.15 Å on both sides.", "film's_making": "The film is modelled by 7 cubic, periodic and stoichiometric cells of 156 atoms, with no surface and no hydrogen of their own. A learned potential cooled each from a melt, at 30 K/ps from 1,900 to 700 K, at no pressure. Most compositions were cooled more slowly, but those like this one then tend to crystallise. 1 more of this film's cells was dropped for beginning to crystallise. r²SCAN relaxed the cells to zero pressure, though a cube keeps a shear stress of about 1 GPa, and aged them: it put a vacancy (neutral, and +2) or a proton at each O, or a hydride beside each metal atom, relaxed, undid that and relaxed again, and kept any form that was over 0.04 eV lower with no O–O or metal–metal bond. A wider search can still find lower ones. A sputtered or ALD film isn't made so, and its structure may differ.", "known_errors": "In six cells of different compositions, r²SCAN's search went on with more starts at every O and about 70% more hops, but within its limits on which minima it pairs. That moved the barrier by at most 0.04 eV (3%), and D at 300 °C by at most 0.4 of a decade. An anneal by a learned potential, of 32 ps at up to 900 K, then led to a deeper site in two, by 0.12 and 0.18 eV (9 and 15% of the barrier, and about a decade in D), or in all six, by up to 0.5, if changes that span the cell count. In 14 cells the lowest site and the two weightiest saddles were converged again in a cell eight times as large, in r²SCAN at the lower cutoff and with no new search. The heights of 27 saddles moved by 0.12 eV (root mean square; 9% of the mean barrier), and by up to 0.3, while 1 didn't converge. None of those cells was of lowered density. Some of a site's depth in a hybrid may be a gain of the film's that r²SCAN lacks. The remaining tests were of single hops in such films. At the full cutoff and with opposite finite differences, 12 hops' r²SCAN prefactors moved by 0.08 of a decade (root mean square; 20%), but the harmonic approximation itself wasn't tested. At the same structures, 31 r²SCAN barriers differed in VASP by 0.05 eV (root mean square; 6%). Against the RPA at the same structures, 36 barriers of defects with H were on average 12% lower in r²SCAN, and 7 to 8% in HSE06 and DD-PBE0, while HISS's scattered by 12%. For 24 of bare vacancies, the root mean square difference was 5% in HSE06 and DD-PBE0, 10% in r²SCAN and 14% in HISS.", "lab_check": "For H⁺ in crystalline In₂O₃, HSE06's diffusivity at 450 °C was 6 times the measured one, within our bar of 30 times, but its activation energy was 44% (0.21 eV) too high, which misses our bar of 25%. In amorphous InGaZnO₄, HSE06's diffusivity (a geometric mean of eight cells) was off from four measured ones by a factor of 12 (from the logarithms' root mean square), within the bar of 30, being about 12 times too low at 100 °C and 19 times too high at 400. Its activation energy was 54% (0.44 eV) over the slope through those four, which misses the bar of 25%, and the other methods' were 46 to 68% over. The search was widened after the first comparison, in which HSE06 had a factor of 14 and 61%. The four are from one study, by way of a later paper's figure, of films rich in H whose ratio we took to be 1:1:1, and don't lie on one line: deuterium's slope up to 200 °C is 0.89 eV, and H's from 300 °C is 1.29. In crystalline ZnO, where we set no bar as measured slopes disagree, HSE06's diffusivity at 300 °C was about 85 times two measured ones, which traps may lower. Models of films' anneals and transistors' drift that were built on like calculations have missed their tests against measurements.", "cell": {"name": "cell 3", "atoms": "Ga24 Zn48 O84", "side_Å": 12.61, "film's_density_g/cm³": 5.14, "defects_per_cm³": "5e+20"}, "search": "384 relaxations and 469 tried hops (19 of them in the last stage) gave 401 minima and 366 saddles that were kept. Of those, 5 sites and 16 tops were converged at 540 eV and kept, which in r²SCAN at 300 °C have 98% of the defect's time and 63% of the resistance. The main ones are given.", "lowest_sites": [{"site": "O 127 (Zn4)", "hydrogen": [{"nearest_O_Å": 0.968, "next_O_Å": 2.47, "between_those_O_Å": 2.84, "nearest_O's_metals": "Zn at 1.95 Å (4 O), Zn at 2.01 Å (4 O), Zn at 2.08 Å (4 O)", "Bader_charge_e": 0.6}], "film's_change": {"furthest_move": "O by 1.26 Å", "move_over_0.5_Å": "3 O and 2 Zn", "bonds_broken": "5 Zn–O", "bonds_made": "1 Zn–O"}, "over_the_lowest_eV": {"r²SCAN": 0.0, "HSE06": 0.0, "DD-PBE0": 0.0, "HISS": 0.0, "HSE06, relaxed": 0.0}, "share_of_the_defect's_time_in_r²SCAN": {"100 °C": "45%", "400 °C": "11%"}}, {"site": "O 127 (Zn4)", "hydrogen": [{"nearest_O_Å": 0.969, "next_O_Å": 2.47, "between_those_O_Å": 2.81, "nearest_O's_metals": "Zn at 1.95 Å (4 O), Zn at 2.00 Å (4 O), Zn at 2.04 Å (4 O)", "Bader_charge_e": 0.6}], "film's_change": {"furthest_move": "O by 1.24 Å", "move_over_0.5_Å": "1 O", "bonds_broken": "3 Zn–O"}, "over_the_lowest_eV": {"r²SCAN": 0.12, "HSE06": 0.12, "DD-PBE0": 0.14, "HISS": 0.17, "HSE06, relaxed": 0.12}, "share_of_the_defect's_time_in_r²SCAN": {"100 °C": "19%", "400 °C": "22%"}}, {"site": "O 127 (Zn4)", "hydrogen": [{"nearest_O_Å": 0.969, "next_O_Å": 2.45, "between_those_O_Å": 2.8, "nearest_O's_metals": "Zn at 1.95 Å (4 O), Zn at 2.00 Å (4 O), Zn at 2.05 Å (4 O)", "Bader_charge_e": 0.6}], "film's_change": {"furthest_move": "O by 1.25 Å", "move_over_0.5_Å": "1 O", "bonds_broken": "2 Zn–O"}, "over_the_lowest_eV": {"r²SCAN": 0.13, "HSE06": 0.14, "DD-PBE0": 0.17, "HISS": 0.23, "HSE06, relaxed": 0.12}, "share_of_the_defect's_time_in_r²SCAN": {"100 °C": "27%", "400 °C": "31%"}, "notes": ["Converging it again in HSE06 moved an atom by 0.5 Å, to the same structure as another site, so the two count once in relaxed HSE06."]}, {"site": "O 117 (GaZn2)", "hydrogen": [{"nearest_O_Å": 0.974, "next_O_Å": 2.21, "between_those_O_Å": 3.02, "nearest_O's_metals": "Ga at 1.87 Å (4 O), Zn at 2.08 Å (4 O), Zn at 2.20 Å (4 O)", "Bader_charge_e": 0.62}], "film's_change": {"furthest_move": "O by 0.36 Å"}, "over_the_lowest_eV": {"r²SCAN": 0.25, "HSE06": 0.32, "DD-PBE0": 0.4, "HISS": 0.59, "HSE06, relaxed": 0.32}, "share_of_the_defect's_time_in_r²SCAN": {"100 °C": "8%", "400 °C": "29%"}}], "lowest_way_across_in_r²SCAN": {"steps": 21, "sites": "O 84 (GaZn3), O 100 (GaZn3), O 84 (GaZn3), O 134 (Zn4), O 125 (Ga2Zn2), O 134 (Zn4), O 98 (GaZn3), O 127 (Zn4), O 121 (Zn4), O 133 (GaZn3), O 84 (GaZn3)"}, "limiting_steps": [{"step": "the proton moves to another O", "top": "a saddle", "sites": ["GaZn2", "Zn4"], "H_moves_Å": 3.39, "film's_change": {"furthest_move": "Zn by 0.84 Å", "move_over_0.5_Å": "2 Zn", "bonds_broken": "3 Zn–O", "bonds_made": "2 Zn–O"}, "hydrogen": [{"nearest_O_Å": 1.199, "next_O_Å": 1.27, "between_those_O_Å": 2.42, "nearest_O's_metals": "Zn at 1.96 Å (4 O), Zn at 1.96 Å (5 O), Zn at 2.10 Å (4 O)", "Bader_charge_e": 0.6}], "atoms_within_3.5_Å_of_the_moving_H_xyz": "H 0.00 0.00 0.00; O -0.68 -0.95 0.26; O 0.52 0.89 -0.75; Zn -1.66 0.22 -0.97; Zn 0.84 -2.06 0.80; Ga 2.10 0.01 -1.14; O 2.46 -1.07 0.34; Zn 0.57 2.87 -0.53; O -2.36 1.84 -0.10; Zn -2.54 -1.39 1.14; O 0.04 2.89 1.35; O 1.10 -1.36 2.68; Zn 2.58 0.00 2.21", "imaginary_wavenumber_cm⁻¹": 1010, "over_the_lowest_site_eV": {"r²SCAN": 1.45, "HSE06": 1.53, "DD-PBE0": 1.63, "HISS": 1.88, "HSE06, relaxed": 1.52}, "prefactor_from_r²SCAN's_lowest_site_THz": {"100 °C": 77000.0, "200 °C": 19000.0, "300 °C": 8200.0, "400 °C": 4800.0}, "share_of_the_network's_resistance_in_r²SCAN": {"100 °C": "23%", "400 °C": "12%"}}, {"step": "the proton turns on its O", "top": "a saddle", "sites": ["Zn4"], "H_moves_Å": 2.72, "film's_change": {"furthest_move": "O by 1.26 Å", "move_over_0.5_Å": "1 O and 3 Zn", "bonds_broken": "4 Zn–O", "bonds_made": "2 Zn–O"}, "hydrogen": [{"nearest_O_Å": 0.976, "next_O_Å": 2.08, "between_those_O_Å": 2.98, "nearest_O's_metals": "Zn at 1.99 Å (4 O), Zn at 2.03 Å (4 O)", "Bader_charge_e": 0.56}], "atoms_within_3.5_Å_of_the_moving_H_xyz": "H 0.00 0.00 0.00; O -0.07 0.97 0.03; O 1.06 -1.75 -0.35; Zn 1.88 0.85 -0.35; Zn -2.05 0.62 -0.24; O -1.85 -1.19 -0.89; Ga -0.65 -2.47 -0.35; Ga 1.80 -1.82 1.34; O 2.82 -0.24 1.15; O 2.41 0.17 -2.06; O -2.24 1.65 -1.92; O 0.88 -1.69 2.90", "imaginary_wavenumber_cm⁻¹": 173, "over_the_lowest_site_eV": {"r²SCAN": 1.24, "HSE06": 1.31, "DD-PBE0": 1.36, "HISS": 1.5, "HSE06, relaxed": 1.31}, "prefactor_from_r²SCAN's_lowest_site_THz": {"100 °C": 300.0, "200 °C": 230.0, "300 °C": 200.0, "400 °C": 180.0}, "share_of_the_network's_resistance_in_r²SCAN": {"100 °C": "18%", "400 °C": "6%"}}, {"step": "the proton moves to another O", "top": "a saddle", "sites": ["GaZn2", "Zn4"], "H_moves_Å": 1.37, "film's_change": {"furthest_move": "Zn by 0.88 Å", "move_over_0.5_Å": "3 Zn and 1 O", "bonds_broken": "4 Zn–O", "bonds_made": "1 Zn–O"}, "hydrogen": [{"nearest_O_Å": 1.108, "next_O_Å": 1.44, "between_those_O_Å": 2.54, "nearest_O's_metals": "Ga at 1.94 Å (4 O), Zn at 2.02 Å (4 O), Zn at 2.02 Å (4 O)", "Bader_charge_e": 0.63}], "atoms_within_3.5_Å_of_the_moving_H_xyz": "H 0.00 0.00 0.00; O 0.76 0.78 -0.19; O -0.95 -0.95 0.52; Zn 0.44 2.01 1.38; O 0.54 -1.30 -2.15; Zn 0.39 -1.91 1.69; Zn 0.55 1.79 -1.92; Ga 2.59 0.57 0.40; Zn -1.98 0.16 1.95; Zn -2.60 -1.25 -0.45; O -1.40 2.00 1.84; O -0.33 -0.28 3.13; O -3.02 0.69 -0.64; Zn -1.20 -0.79 -2.83; Ga 0.88 -2.88 -1.31; O -1.11 1.19 -2.89; O 2.24 1.38 2.04", "imaginary_wavenumber_cm⁻¹": 341, "over_the_lowest_site_eV": {"r²SCAN": 1.41, "HSE06": 1.5, "DD-PBE0": 1.62, "HISS": 1.86, "HSE06, relaxed": 1.51}, "prefactor_from_r²SCAN's_lowest_site_THz": {"100 °C": 31000.0, "200 °C": 11000.0, "300 °C": 5600.0, "400 °C": 3600.0}, "share_of_the_network's_resistance_in_r²SCAN": {"100 °C": "15%", "400 °C": "6%"}}, {"step": "the proton moves to another O", "top": "a saddle", "sites": ["GaZn3", "GaZn3"], "H_moves_Å": 1.59, "film's_change": {"furthest_move": "O by 0.67 Å", "move_over_0.5_Å": "1 O and 1 Zn", "bonds_broken": "1 Zn–O", "bonds_made": "2 Zn–O"}, "hydrogen": [{"nearest_O_Å": 1.238, "next_O_Å": 1.24, "between_those_O_Å": 2.37, "nearest_O's_metals": "Ga at 1.94 Å (5 O), Zn at 2.08 Å (4 O), Zn at 2.19 Å (5 O)", "Bader_charge_e": 0.59}], "atoms_within_3.5_Å_of_the_moving_H_xyz": "H 0.00 0.00 0.00; O 1.00 -0.69 -0.22; O -0.96 0.61 -0.50; Ga 0.59 0.25 -1.86; Zn -1.57 -0.75 1.77; Zn -0.09 -2.60 -0.25; O -1.86 -1.90 0.24; Zn -2.10 -0.63 -1.55; Zn -1.82 2.11 0.40; O 0.95 2.08 -1.81; Zn 3.08 -0.65 -0.14; O -0.65 -0.56 -3.04; O -2.11 1.08 2.09", "imaginary_wavenumber_cm⁻¹": 1223, "over_the_lowest_site_eV": {"r²SCAN": 1.44, "HSE06": 1.48, "DD-PBE0": 1.58, "HISS": 1.81, "HSE06, relaxed": 1.47}, "prefactor_from_r²SCAN's_lowest_site_THz": {"100 °C": 130000.0, "200 °C": 27000.0, "300 °C": 11000.0, "400 °C": 6500.0}, "share_of_the_network's_resistance_in_r²SCAN": {"100 °C": "9%", "400 °C": "2%"}, "sets_the_barrier_in": ["r²SCAN", "HSE06", "HSE06, relaxed"]}, {"step": "the proton moves to another O", "top": "a saddle", "sites": ["GaZn3", "Zn4"], "H_moves_Å": 1.82, "film's_change": {"furthest_move": "Zn by 1.08 Å", "move_over_0.5_Å": "2 Zn and 3 O", "bonds_made": "5 Zn–O"}, "hydrogen": [{"nearest_O_Å": 1.188, "next_O_Å": 1.24, "between_those_O_Å": 2.4, "nearest_O's_metals": "Zn at 1.97 Å (5 O), Zn at 1.98 Å (4 O), Zn at 2.04 Å (5 O)", "Bader_charge_e": 0.6}], "atoms_within_3.5_Å_of_the_moving_H_xyz": "H 0.00 0.00 0.00; O -0.92 -0.71 -0.25; O 1.14 0.48 0.12; Zn 0.63 -1.93 -0.21; Zn 0.61 0.94 1.90; Zn -1.46 0.58 -1.73; Ga 1.16 1.53 -1.46; O -0.61 2.34 -1.12; O 0.21 0.56 -2.89; Zn -2.71 -1.53 -0.03; O 1.60 -2.11 -1.87; O -0.40 2.50 2.14; O 1.99 -2.42 1.43; O 0.73 -0.23 3.37", "imaginary_wavenumber_cm⁻¹": 721, "over_the_lowest_site_eV": {"r²SCAN": 1.44, "HSE06": 1.53, "DD-PBE0": 1.57, "HISS": 1.69, "HSE06, relaxed": 1.52}, "prefactor_from_r²SCAN's_lowest_site_THz": {"100 °C": 4500.0, "200 °C": 1800.0, "300 °C": 1000.0, "400 °C": 680.0}, "share_of_the_network's_resistance_in_r²SCAN": {"100 °C": "0%", "400 °C": "0%"}, "sets_the_barrier_in": ["DD-PBE0", "HISS"]}], "long-range_barrier_eV": {"r²SCAN": 1.44, "HSE06": 1.48, "DD-PBE0": 1.57, "HISS": 1.69, "HSE06, relaxed": 1.48}, "its_range_across_methods": {"eV": 0.25, "percent_of_their_mean": 17}, "that_barrier_plus_the_lowest_site's_formation_energy_eV": {"r²SCAN": 0.44, "HSE06": 0.65, "DD-PBE0": 1.14, "HISS": 0.86, "HSE06, relaxed": 0.67}, "level_(+1/−1)_between_the_lowest_forms,_with_H⁻_alone_at_−1,_from_the_conduction_edge_eV": {"r²SCAN": 0.69, "HSE06": 0.5, "DD-PBE0": 0.05, "HISS": 0.31, "HSE06, relaxed": 0.48}, "diffusivity": {"100 °C": {"log10_of_D_in_cm²/s": {"r²SCAN": -17.2, "HSE06": -18.3, "DD-PBE0": -19.2, "HISS": -21.8, "HSE06, relaxed": -18.1}, "range_in_decades": 4.5, "log10_of_D_at_the_edge": {"r²SCAN": -17.2, "HSE06": -18.3, "DD-PBE0": -19.7, "HISS": -21.8, "HSE06, relaxed": -18.1}, "proton's_over_deuteron's_in_r²SCAN": 3.1}, "200 °C": {"log10_of_D_in_cm²/s": {"r²SCAN": -13.9, "HSE06": -14.7, "DD-PBE0": -15.4, "HISS": -17.4, "HSE06, relaxed": -14.5}, "range_in_decades": 3.4, "log10_of_D_at_the_edge": {"r²SCAN": -13.9, "HSE06": -14.7, "DD-PBE0": -15.8, "HISS": -17.4, "HSE06, relaxed": -14.5}, "proton's_over_deuteron's_in_r²SCAN": 2.2}, "300 °C": {"log10_of_D_in_cm²/s": {"r²SCAN": -11.8, "HSE06": -12.4, "DD-PBE0": -12.9, "HISS": -14.5, "HSE06, relaxed": -12.2}, "range_in_decades": 2.7, "log10_of_D_at_the_edge": {"r²SCAN": -11.8, "HSE06": -12.4, "HISS": -14.5, "HSE06, relaxed": -12.2}, "proton's_over_deuteron's_in_r²SCAN": 1.8}, "400 °C": {"log10_of_D_in_cm²/s": {"r²SCAN": -10.2, "HSE06": -10.7, "DD-PBE0": -11.2, "HISS": -12.5, "HSE06, relaxed": -10.5}, "range_in_decades": 2.2, "log10_of_D_at_the_edge": {"r²SCAN": -10.2, "HSE06": -10.7, "DD-PBE0": -11.3, "HISS": -12.5, "HSE06, relaxed": -10.5}, "proton's_over_deuteron's_in_r²SCAN": 1.6}}, "Arrhenius_fit_of_D": {"activation_energy_eV": {"r²SCAN": 1.16, "HSE06": 1.25, "DD-PBE0": 1.34, "HISS": 1.55, "HSE06, relaxed": 1.27}, "log10_of_D0_in_cm²/s": {"r²SCAN": -1.5, "HSE06": -1.3, "DD-PBE0": -1.2, "HISS": -0.8, "HSE06, relaxed": -1.0}}, "notes": ["The defect was undone at 79 minima of charge +1, and the film gained under 0.05 eV at each."], "run_times": ["rough r²SCAN relaxations of a search, in our DFT code, 73 runs (156 atoms): 31 to 281 s each on 4 vCPUs (AMD EPYC, Intel Xeon).", "rough r²SCAN searches for saddles, from guesses or nudged elastic bands, with their descents, in our DFT code, 423 runs (157 atoms): 76 to 4,429 s each on 4 vCPUs (AMD EPYC, Intel Xeon).", "rough r²SCAN nudged elastic bands with twice the images, and their saddles and descents, in our DFT code, 3 runs (157 atoms): 355 to 2,536 s each on 8 vCPUs (AMD EPYC, Intel Xeon).", "rough r²SCAN searches for saddles, from guesses or nudged elastic bands, with their descents, in our DFT code, 19 runs (157 atoms): 47 to 673 s each on 8 vCPUs (AMD EPYC, Intel Xeon).", "rough r²SCAN relaxations of a search, in our DFT code, 12 runs (156 atoms): 33 to 186 s each on 8 vCPUs (AMD EPYC, Intel Xeon).", "r²SCAN relaxation and single point, in our DFT code, 5 runs (157 atoms): 170 to 323 s each on 8 vCPUs (AMD EPYC, Intel Xeon).", "single points in HSE06, DD-PBE0, HISS, with the search for lower states, in our DFT code, 21 runs (157 atoms): 38 to 73 s each on one H100.", "HSE06 relaxation and single point, in our DFT code, 5 runs (157 atoms): 21 to 29 s each on one H100.", "the whole cell's rough r²SCAN force constants, by finite differences, in our DFT code, 21 runs (157 atoms): 110 to 160 s each on one H100.", "r²SCAN saddle search and single point, in our DFT code, 16 runs (157 atoms): 167 to 432 s each on 8 vCPUs (AMD EPYC, Intel Xeon).", "HSE06 saddle search and single point, in our DFT code, 16 runs (157 atoms): 23 to 36 s each on one H100.", "the molecule H₂ in each method, in our DFT code (2 atoms): 42 s on one H200."]}